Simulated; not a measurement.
{"material": "amorphous SiO₂/largely crystalline HfO₂ with an oxide layer of 50% Be and 50% V", "family": "dipole layers between amorphous silica and largely crystalline hafnia", "design": {"dopant": "V", "codopant": "Be", "share": 50}, "added_cations_1e14_per_cm2": {"Be": 3.63, "V": 3.63}, "method": "Learned potentials made this structure. NEP89 quenched the two films, and PET-MAD relaxed them, and then, with every mass set to 25 u, melted the middle of the stack at 5000 K, held it at 3200 K for 4.5 ps, cooled it to 1400 K in 9 ps and then to 100 K, and relaxed it. r²SCAN at 500 eV (PAW, Γ point, dipole correction) then relaxed it for up to 12 steps, towards 0.12 eV/Å. Atoms tagged 0 stayed where the potentials put them, and those tagged 2 moved as one body. The undoped stacks' and crystalline oxides' values were calculated beforehand in the DFT code, with the same PAW files. A threshold shift is the vacuum step of a blank, which is the same stack with a layer of HfO₂, less this stack's.", "check_against_measurements": "This method missed its check: for six elements, differences between mean shifts were 0.32 V off, where 0.25 was allowed and predicting no change gives 0.44. That supports a large change's direction, and not its size. The other quantities are unchecked. No measured shift was compared for Be. No measured shift was compared for V.", "limits": "There is no silicon channel, gate metal or fixed charge, and the layer was put at the interface by hand. The potentials have no explicit long-range electrostatics. PET-MAD's energies favour large dipoles more than r²SCAN's do, so it probably exaggerates differences between layers. The slab's free faces can set its gap. The melt's height is fixed by an assumed volume for each oxide, which the added thickness mostly repeats.", "note": "This is one small glass. Its step scatters from glass to glass by 0.6 to 1.2 V, depending on the layer, so only the mean of many is a prediction. A state's shares are as the DFT code divides it among the atoms, and another division would give other shares.", "zero_of_the_shifts": "The blank only adds HfO₂ to HfO₂, which should shift nothing, yet its vacuum step lies 0.26 ± 0.05 V from that of the stack with no layer, for an unknown cause. So the zero of these shifts is unsure by about that much, and those from the blank were mostly more negative than the measured ones.", "threshold_shift_of_all_cells_V": {"mean": 0.004, "standard_error": 0.084, "cells": 123, "mean_from_the_stack_with_no_layer": 0.261}, "r2SCAN": {"vacuum_step_hafnia_less_silica_eV": -1.563, "slab_gap_eV": 1.598, "highest_filled_state_shares": {"O": 0.93, "Si": 0.07, "Hf": 0.0, "V": 0.0, "Be": 0.0}, "lowest_empty_state_shares": {"O": 0.26, "Si": 0.01, "Hf": 0.0, "V": 0.73, "Be": 0.0}, "threshold_shift_V": 0.597, "largest_force_left_eV_per_angstrom": 0.11, "dopants": {"Be": {"effective_coordination_number": 3.08, "oxygen_bond_angstrom": 1.562, "share_of_its_oxygens_on_Si": 0.15, "share_of_its_oxygens_on_Hf": 0.69}, "V": {"effective_coordination_number": 3.92, "oxygen_bond_angstrom": 1.716, "share_of_its_oxygens_on_Si": 0.2, "share_of_its_oxygens_on_Hf": 0.4}}, "Si_O_Si_bridges": 43, "oxygens_on_one_Si": 9, "O_O_bonds": 0}, "HSE06_on_that_structure": {"vacuum_step_hafnia_less_silica_eV": -1.647, "slab_gap_eV": 2.825}, "structure_from_the_learned_potentials": {"cell_angstrom": [10.5, 10.5, 29.0], "elements": "O Si Si Si O O O Si O O O O O O O Si O O Si Si O O Si O O Si O O Si O Si O Si O Si O O O Si O O O O O Si Si O O O Si O O O O Si O O Si O O O O O Si O Si O Si Si Si O O O O Hf O O O Hf Hf O Hf O Hf Hf O O Hf O O O O Hf O O O O Hf Hf O O O Hf O O Hf O O O O Hf O Hf Hf O O Hf Hf Hf O O O O O O O O O Hf O O Hf Hf Hf Hf O O O O Hf O O O O V O O Be O Be O Be V O O O O Be V V O O O O O O", "tags": "0001010110010101001110110111000101111000000100001001010101111010110001011212121111122222121211121222222211212221121212112122121111212212112221111111111111111111111111", "positions_angstrom": [[7.743, 0.365, 5.746], [9.655, 6.299, 8.364], [7.18, 1.645, 6.621], [8.992, 6.831, 11.415], [1.966, 5.513, 5.948], [2.598, 4.014, 9.827], [10.245, 7.582, 7.579], [2.559, 9.576, 10.522], [1.302, 9.186, 11.515], [6.762, 8.245, 5.551], [7.498, 1.3, 8.199], [9.506, 2.945, 8.127], [8.402, 5.485, 7.714], [5.663, 6.672, 15.132], [0.429, 5.288, 8.286], [7.903, 9.582, 11.644], [3.124, 0.401, 6.972], [3.268, 7.054, 7.71], [2.538, 1.3, 12.394], [1.659, 3.644, 11.095], [4.592, 6.373, 9.92], [9.973, 4.476, 5.994], [3.987, 7.094, 11.243], [5.412, 1.035, 17.331], [5.882, 6.712, 7.539], [1.185, 6.221, 12.545], [4.98, 6.783, 12.503], [7.206, 10.025, 10.275], [1.796, 0.036, 7.842], [5.55, 1.588, 6.421], [4.544, 6.226, 8.297], [2.954, 0.582, 10.965], [3.195, 3.532, 8.388], [9.273, 6.767, 9.85], [0.294, 10.057, 12.493], [7.907, 7.973, 11.793], [5.671, 9.687, 15.37], [1.057, 1.199, 8.736], [6.973, 10.341, 8.748], [4.412, 6.795, 5.412], [4.245, 4.676, 7.914], [9.366, 8.758, 5.56], [4.045, 2.17, 8.497], [0.867, 4.782, 11.905], [7.913, 9.271, 6.14], [8.308, 4.665, 6.317], [7.144, 5.593, 5.513], [2.264, 9.379, 8.888], [2.631, 2.896, 12.139], [2.872, 6.86, 6.132], [5.365, 10.351, 8.39], [2.521, 6.635, 11.74], [7.734, 9.245, 7.789], [3.844, 8.652, 10.884], [6.051, 6.814, 5.927], [9.401, 10.129, 11.664], [7.751, 3.126, 6.291], [5.1, 5.868, 13.824], [0.012, 9.669, 14.053], [7.777, 2.655, 12.48], [10.334, 7.082, 12.265], [1.903, 3.441, 7.376], [8.306, 5.397, 11.833], [0.908, 4.65, 6.854], [0.375, 2.825, 10.522], [2.389, 5.619, 15.245], [0.64, 10.018, 6.871], [0.274, 8.526, 6.38], [4.538, 0.976, 7.539], [0.076, 2.394, 9.023], [1.712, 7.989, 5.742], [7.049, 10.355, 12.803], [6.75, 9.037, 18.181], [2.291, 5.761, 21.767], [7.632, 0.34, 18.158], [10.264, 2.266, 21.56], [1.907, 4.326, 16.05], [2.292, 9.262, 21.77], [5.116, 2.12, 19.304], [4.93, 5.912, 19.428], [0.635, 5.81, 18.048], [9.749, 5.931, 19.47], [3.79, 9.213, 17.662], [3.757, 9.26, 23.167], [6.422, 0.517, 22.065], [7.537, 2.269, 21.768], [5.009, 5.767, 21.583], [6.422, 7.515, 22.066], [3.264, 0.789, 13.701], [5.052, 0.514, 23.54], [8.837, 4.351, 14.33], [7.868, 4.017, 23.584], [2.321, 0.552, 18.193], [3.668, 7.614, 19.725], [1.914, 0.41, 16.084], [7.534, 9.267, 21.77], [5.241, 6.774, 17.591], [3.757, 2.26, 23.167], [9.014, 2.266, 23.148], [10.306, 7.516, 23.515], [7.866, 0.518, 23.583], [10.262, 5.765, 21.56], [3.756, 5.761, 23.165], [5.009, 9.266, 21.584], [9.48, 10.084, 17.434], [10.438, 0.278, 15.726], [2.609, 7.51, 23.584], [7.67, 0.763, 16.071], [2.609, 4.011, 23.583], [5.052, 7.512, 23.541], [1.177, 0.511, 22.048], [3.802, 0.417, 19.573], [2.178, 7.278, 18.383], [1.177, 4.011, 22.045], [1.324, 9.15, 18.131], [2.609, 0.51, 23.588], [1.869, 3.939, 18.015], [9.014, 5.764, 23.148], [10.073, 2.321, 19.538], [0.756, 2.127, 17.901], [10.308, 4.012, 23.516], [1.038, 0.549, 19.886], [10.305, 0.515, 23.516], [5.052, 4.014, 23.542], [6.247, 7.478, 19.987], [5.01, 2.267, 21.584], [3.352, 2.535, 18.303], [6.266, 0.457, 19.89], [4.982, 9.215, 19.387], [6.327, 4.491, 16.876], [2.292, 2.259, 21.77], [10.245, 9.361, 19.379], [1.176, 7.512, 22.046], [9.013, 9.265, 23.148], [4.369, 8.218, 16.026], [7.536, 5.766, 21.769], [0.831, 7.483, 19.96], [0.967, 3.87, 19.921], [7.867, 7.515, 23.582], [6.422, 4.016, 22.066], [10.262, 9.265, 21.56], [3.141, 8.901, 14.78], [8.922, 3.996, 19.502], [6.197, 4.695, 13.503], [6.419, 1.501, 12.792], [3.71, 5.245, 14.334], [8.968, 0.574, 19.658], [7.399, 7.64, 18.861], [8.892, 7.843, 19.353], [9.364, 3.33, 15.444], [5.725, 4.052, 19.809], [2.765, 10.366, 14.798], [7.656, 4.112, 17.916], [5.38, 1.748, 11.646], [7.175, 2.422, 18.42], [1.332, 6.174, 14.147], [0.93, 1.034, 12.559], [5.869, 5.916, 16.524], [6.022, 0.765, 15.754], [7.817, 4.284, 13.042], [9.946, 2.007, 15.171], [2.751, 6.791, 16.354], [8.92, 3.813, 16.863], [7.83, 5.896, 18.445], [3.149, 5.326, 18.743], [5.764, 1.878, 14.379]]}, "structure_after_r2SCAN": {"cell_angstrom": [10.5, 10.5, 29.0], "elements": "O Si Si Si O O O Si O O O O O O O Si O O Si Si O O Si O O Si O O Si O Si O Si O Si O O O Si O O O O O Si Si O O O Si O O O O Si O O Si O O O O O Si O Si O Si Si Si O O O O Hf O O O Hf Hf O Hf O Hf Hf O O Hf O O O O Hf O O O O Hf Hf O O O Hf O O Hf O O O O Hf O Hf Hf O O Hf Hf Hf O O O O O O O O O Hf O O Hf Hf Hf Hf O O O O Hf O O O O V O O Be O Be O Be V O O O O Be V V O O O O O O", "tags": "0001010110010101001110110111000101111000000100001001010101111010110001011212121111122222121211121222222211212221121212112122121111212212112221111111111111111111111111", "positions_angstrom": [[7.743, 0.365, 5.746], [9.655, 6.299, 8.364], [7.18, 1.645, 6.621], [9.133, 6.808, 11.422], [1.966, 5.513, 5.948], [2.613, 4.008, 9.824], [10.245, 7.582, 7.579], [2.67, 9.552, 10.476], [1.447, 9.136, 11.481], [6.762, 8.245, 5.551], [7.498, 1.3, 8.199], [9.482, 2.955, 8.243], [8.402, 5.485, 7.714], [6.011, 6.509, 14.955], [0.429, 5.288, 8.286], [8.04, 9.538, 11.612], [3.124, 0.401, 6.972], [3.268, 7.054, 7.71], [2.705, 1.248, 12.318], [1.742, 3.599, 11.122], [4.649, 6.341, 9.901], [9.973, 4.476, 5.994], [4.114, 7.094, 11.225], [5.851, 0.871, 17.211], [5.882, 6.712, 7.539], [1.341, 6.198, 12.56], [5.196, 6.77, 12.402], [7.322, 9.98, 10.25], [1.796, 0.036, 7.842], [5.55, 1.588, 6.421], [4.544, 6.226, 8.297], [3.055, 0.571, 10.858], [3.195, 3.532, 8.388], [9.343, 6.816, 9.845], [0.454, 9.999, 12.458], [8.045, 7.936, 11.831], [6.079, 9.567, 15.243], [1.057, 1.199, 8.736], [6.973, 10.341, 8.748], [4.412, 6.795, 5.412], [4.245, 4.676, 7.914], [9.366, 8.758, 5.56], [4.045, 2.17, 8.497], [1.009, 4.75, 11.957], [7.913, 9.271, 6.14], [8.308, 4.665, 6.317], [7.144, 5.593, 5.513], [2.264, 9.379, 8.888], [2.761, 2.85, 12.116], [2.872, 6.86, 6.132], [5.365, 10.351, 8.39], [2.666, 6.628, 11.756], [7.734, 9.245, 7.789], [3.967, 8.643, 10.828], [6.051, 6.814, 5.927], [9.545, 10.078, 11.65], [7.751, 3.126, 6.291], [5.357, 5.772, 13.655], [0.253, 9.551, 14.006], [7.968, 2.544, 12.3], [10.482, 7.046, 12.266], [1.903, 3.441, 7.376], [8.517, 5.328, 11.765], [0.908, 4.65, 6.854], [0.436, 2.788, 10.585], [2.692, 5.534, 15.134], [0.64, 10.018, 6.871], [0.274, 8.526, 6.38], [4.538, 0.976, 7.539], [0.087, 2.388, 9.087], [1.712, 7.989, 5.742], [7.187, 10.323, 12.756], [7.215, 8.896, 18.026], [2.767, 5.617, 21.606], [8.075, 0.201, 18.008], [10.74, 2.122, 21.4], [2.279, 4.204, 15.912], [2.768, 9.118, 21.609], [5.571, 1.984, 19.161], [5.393, 5.768, 19.265], [1.086, 5.662, 17.922], [10.193, 5.798, 19.322], [4.244, 9.071, 17.512], [4.233, 9.116, 23.006], [6.898, 0.374, 21.904], [8.013, 2.125, 21.607], [5.485, 5.623, 21.422], [6.898, 7.371, 21.905], [3.521, 0.675, 13.54], [5.528, 0.37, 23.379], [9.02, 4.184, 14.226], [8.343, 3.874, 23.423], [2.794, 0.402, 18.05], [4.132, 7.466, 19.578], [2.346, 0.25, 15.946], [8.01, 9.123, 21.61], [5.694, 6.641, 17.426], [4.233, 2.116, 23.006], [9.49, 2.122, 22.987], [10.782, 7.372, 23.354], [8.342, 0.374, 23.422], [10.738, 5.621, 21.399], [4.232, 5.617, 23.004], [5.485, 9.122, 21.423], [9.914, 9.962, 17.302], [10.852, 0.212, 15.638], [3.085, 7.366, 23.423], [8.094, 0.653, 15.91], [3.085, 3.867, 23.422], [5.528, 7.368, 23.38], [1.653, 0.367, 21.887], [4.263, 0.268, 19.428], [2.628, 7.132, 18.256], [1.653, 3.867, 21.885], [1.771, 9.008, 17.983], [3.085, 0.366, 23.427], [2.33, 3.787, 17.865], [9.49, 5.621, 22.987], [10.534, 2.18, 19.39], [1.207, 1.966, 17.738], [10.783, 3.868, 23.355], [1.501, 0.41, 19.731], [10.78, 0.371, 23.355], [5.528, 3.87, 23.381], [6.716, 7.335, 19.823], [5.486, 2.124, 21.424], [3.819, 2.388, 18.149], [6.726, 0.319, 19.73], [5.447, 9.071, 19.234], [6.815, 4.378, 16.697], [2.768, 2.115, 21.609], [10.701, 9.229, 19.23], [1.652, 7.368, 21.885], [9.489, 9.121, 22.987], [4.788, 8.085, 15.867], [8.012, 5.622, 21.608], [1.285, 7.342, 19.81], [1.445, 3.709, 19.758], [8.343, 7.371, 23.421], [6.898, 3.872, 21.905], [10.738, 9.121, 21.4], [3.572, 8.768, 14.609], [9.377, 3.854, 19.358], [6.388, 4.554, 13.287], [6.56, 1.462, 12.703], [3.952, 5.182, 14.144], [9.418, 0.447, 19.505], [7.863, 7.505, 18.702], [9.353, 7.714, 19.188], [9.73, 3.228, 15.296], [6.2, 3.914, 19.641], [3.148, 10.222, 14.652], [8.114, 3.985, 17.772], [5.494, 1.693, 11.577], [7.619, 2.288, 18.239], [1.544, 6.146, 14.158], [1.104, 0.968, 12.536], [6.287, 5.773, 16.346], [6.439, 0.644, 15.625], [8.031, 4.149, 12.907], [10.358, 1.926, 15.037], [3.158, 6.675, 16.23], [9.4, 3.704, 16.737], [8.28, 5.764, 18.304], [3.62, 5.181, 18.568], [6.008, 1.816, 14.337]]}, "run_times": ["melt and quench of 2 cells with the learned potential PET-MAD, 64 runs (166 atoms): 1,975 to 5,824 s each on 4 vCPUs (AMD EPYC, Intel Xeon).", "r²SCAN relaxation, 127 runs (166 atoms): 112 to 1,187 s each on 16 vCPUs (AMD EPYC, Intel Xeon).", "HSE06 single point, 4 runs (166 atoms): 580 to 856 s each on 16 vCPUs (AMD EPYC, Intel Xeon)."]}